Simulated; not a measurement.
{"formula": "EuMg2OsH8", "space_group": "P-3m1", "property": "magnetocrystalline anisotropy and orbital moments", "method": {"name": "r²SCAN with spin–orbit coupling, in the projected form, by second variation, and then self-consistently", "program": "dft", "known_error": "On insulators of Gd and Eu in our tests, the results that passed our checks missed the measured anisotropy by up to 0.4 meV for each such atom. r²SCAN has no unique form for spins that can tilt. On 60 random magnets with small cells, in the DFT code but with older PAW data and coarser k-meshes, the spin–orbit part in its multicollinear form, which we trust less, differed from the projected form's by a median of 21%, and had the other sign for 6."}, "notes": ["A half-filled f shell has next to no orbital moment, so its own anisotropy is small. In our tests on gadolinium and on compounds of it and of europium, the results that passed our checks missed the measured anisotropy by up to 0.4 meV for each such atom in insulators, in r²SCAN, and by up to 1.8 in metals, in PBEsol. Semilocal functionals put europium's filled f levels too high, so where they come near the Fermi level the miss can be larger. In our tests on its compounds they mostly came so near that no result passed them.", "The anisotropy is for 0 K, and includes the dipolar energy. We haven't tested the orbital moments against measurements.", "The remaining notes are on the crystal's structure and ground state.", "r²SCAN can make the volume of a compound of divalent Eu 5% too small.", "r²SCAN puts europium's filled 4f states too high, so the real gap may be much wider than r²SCAN's.", "With spin–orbit coupling a gap in r²SCAN is usually too narrow, so it needn't be nearer the real one than the gap without.", "r²SCAN can choose the wrong magnetic order, or give one to a crystal that really has none."], "structure": {"cell": {"a": 4.608, "c": 6.58}, "sites": [["Eu", "1a", 0, 0, 0], ["Mg", "2d", "1/3", "2/3", 0.3689], ["Os", "1b", 0, 0, 0.5], ["H", "2d", "1/3", "2/3", 0.0779], ["H", "6i", 0.1678, 0.8322, 0.6574]], "relaxed_in": "r²SCAN", "starting_structure": "a calculated one from the Alexandria database"}, "values": {"anisotropy_constant_MJ_per_m3": -0.9, "anisotropy_energy_meV_per_magnetic_atom": -0.68, "easy_plane_at_right_angles_to": "c", "direction_is_clear_of_the_known_error": true, "field_that_turns_it_out_of_the_plane_T": 3.4, "spin_magnetisation_T": 0.67, "orbital_moments_μB": {"spins along c": {"Eu": -0.013}, "spins along a": {"Eu": -0.025}}}, "ground_state": {"method": "r²SCAN", "program": "dft", "energy_above_hull_meV_per_atom": 0, "magnetic_order": "ferromagnetic"}, "notes_on_the_results": {"notes": ["Spin–orbit coupling is added to the collinear state by second variation, and then self-consistently. In r²SCAN the spin moments within atomic spheres are Eu 6.78 μB. Without spin–orbit coupling, and on a rough k-mesh, the gap is about 0.4 eV. With the coupling, the narrowest in the self-consistent runs is 0.20 eV.", "The spins lie in the plane at right angles to c. Along c they cost 0.68 meV per magnetic atom more, so K = −0.90 MJ/m³.", "In meV per magnetic atom, the energy along a less that along c is made of −0.60 from spin–orbit coupling in second variation, +0.00 from making it self-consistent and −0.08 from the dipolar fields between the atoms (without a sample's shape). Half the change in each element's spin–orbit energy is Eu −0.57, Mg +0.00, Os −0.05, H +0.00. That splits what two elements cause together equally between them, and would add up to the first part if second order were exact.", "Orbital moments are means over a site's atoms, projected on orthogonalised (Löwdin) atomic orbitals, in second variation, and positive where parallel to the atom's spin.", "As a magnet it has no easy axis, and so no magnetic hardness.", "The dipolar part is summed over the spin density of the run without spin–orbit coupling. It leaves out each atom's field on itself, taking an atom to be all the points that lie nearest to it. With touching spheres as the atoms, it would be −0.09 meV per magnetic atom, in place of −0.08.", "In its projected form, r²SCAN sees the spin density only along the direction that is being tested, so a tilt of the spins away from that direction has no exchange field.", "The finest k-mesh has 1,152 points, with a smearing of 0.05 eV. The directions are compared by their free energies at that smearing. The PAW data and the cutoff, of 594 eV, are the defaults of the DFT code."]}, "run_times": {"this_property": ["r²SCAN single point (12 atoms, 144 k-points, spin-polarised): 6 s on 8 vCPUs (Intel Xeon).", "NumPy and SciPy, dipolar sum over the spin density: 4 s on 8 vCPUs (Intel Xeon).", "r²SCAN single point with force-theorem magnetic anisotropy, continued from the converged state (12 atoms, 144 k-points, 1,152-point k-mesh for the non-self-consistent bands, spin-polarised): 35 s on 8 vCPUs (Intel Xeon).", "r²SCAN+SOC single point, 2 runs (12 atoms, 1,152 k-points, non-collinear): 45 s to 1.8 min each on 8 vCPUs (Intel Xeon).", "Together these used 26 vCPU-minutes."]}}